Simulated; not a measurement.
{"formula": "Y3Ga9Al2", "space_group": "Immm", "property": "surface energy and work function", "of": {"face": "(1 0 0)", "termination": "Y3Ga9Al2, with Y3Ga9Al2 at 2.08 Å beneath it as cut"}, "method": {"name": "r²SCAN on a slab", "program": "dft", "known_error": "In our r²SCAN tests, work functions were 0.2 eV too low on average and up to 0.7 (37 faces of 16 crystals), and five elements' mean surface energies within 21% of measurement; compounds' are untested."}, "notes": ["The surface stress is rough: in our test on one face of a metal, it went from 0.8 to 1.9 N/m with the mesh and the thickness.", "The cut breaks 22.2 Y–Ga (3.08 to 3.25 Å), 9.5 Ga–Al (2.74 to 3.00 Å), 6.3 Ga–Ga (2.56 Å) and 3.2 Y–Al (3.44 Å) bonds per nm², for the two new faces together.", "The slab is bare and stoichiometric. A learned potential (PET-OMat) chose its cut and starting positions, from which r²SCAN relaxed it. A reconstruction may have been missed, and no other thickness was tried."], "values": {"surface_energy_J_per_m2": 0.89, "work_function_eV": 4.07, "tensile_surface_stress_averaged_over_directions_N_per_m": 2.8, "outer_atoms_move_out_from_slab_middle_A": {"Y": -0.14, "Ga": {"least": -0.04, "greatest": 0.25}, "Al": 0.04}}, "structure": {"cell": {"a": 4.158, "b": 9.796, "c": 12.888}, "sites": [["Y", "2a", 0, 0, 0], ["Y", "4i", 0, 0, 0.3206], ["Ga", "2d", 0.5, 0, 0.5], ["Ga", "8l", 0, 0.2743, 0.1387], ["Ga", "8l", 0, 0.3726, 0.3325], ["Al", "4h", 0, 0.2209, 0.5]], "relaxed_in": "r²SCAN", "starting_structure": "a calculated one from the Alexandria database", "slab": {"atoms": 84, "thickness_A": 12.5, "surface_cell": {"a": 9.8, "b": 12.89, "gamma": 90.0}}}, "ground_state": {"method": "r²SCAN", "program": "dft", "energy_above_hull_meV_per_atom": 31, "magnetic_order": "none"}, "run_times": {"this_property": ["The learned potential PET-OMat, first guess at the structure, which DFT may not use (14 atoms): 13 s on 4 vCPUs (AMD EPYC).", "The learned potential PET-OMat, screening and relaxations of candidate slabs, 4 runs (at most 112 atoms): from 61 s (1 face) to 6.0 min (14 faces) on 16 vCPUs (AMD EPYC), summing to 9.4 min.", "r²SCAN relaxation in a fixed cell, 4 runs (cell with vacuum): from 36 s (28 atoms, 36 k-points, 5 steps) to 2.1 min (28 atoms, 45 k-points, 7 steps) on 16 vCPUs (Intel Xeon), summing to 6.6 min.", "r²SCAN single point, 8 runs: from 50 s (28 atoms, 78 k-points, cell with vacuum) to 2.5 min (56 atoms, 49 k-points, cell with vacuum) on 16 vCPUs (Intel Xeon), summing to 13 min.", "Together these used 7.8 vCPU-hours.", "These runs were for 4 cuts of its faces together."]}}